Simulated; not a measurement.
{"material": "amorphous SiO₂/largely crystalline HfO₂ with an oxide layer of 50% Tc and 50% Yb", "family": "dipole layers between amorphous silica and largely crystalline hafnia", "design": {"dopant": "Tc", "codopant": "Yb", "share": 50}, "added_cations_1e14_per_cm2": {"Tc": 3.63, "Yb": 3.63}, "method": "Learned potentials made this structure. NEP89 quenched the two films, and PET-MAD relaxed them, and then, with every mass set to 25 u, melted the middle of the stack at 5000 K, held it at 3200 K for 4.5 ps, cooled it to 1400 K in 9 ps and then to 100 K, and relaxed it. r²SCAN in VASP at 420 eV (PAW, Γ point, dipole correction) then relaxed it for up to 12 steps, towards 0.12 eV/Å. Atoms tagged 0 stayed where the potentials put them, and those tagged 2 moved as one body. A threshold shift is the vacuum step of a blank, which is the same stack with a layer of HfO₂, less this stack's. The learned potential is poor for open 4f shells, so it melted Lu in place of Yb, and only the DFT relaxation tells the two apart. There Yb is trivalent, with its 4f electrons held in the core, so their levels are left out of the gap. In trials with Tc alone, no chain of bonds joined the silica to the hafnia in 8 of 11 cells. The shift of such a cell is that of two separate faces with the oxide between them, and not of a bonded gate stack. Our DFT code has no PAW file of Eu, Gd or Yb with 4f in the core, so VASP calculated these cells. The undoped ones are our DFT code's.", "check_against_measurements": "This method missed its check: for six elements, differences between mean shifts were 0.32 V off, where 0.25 was allowed and predicting no change gives 0.44. That supports a large change's direction, and not its size. The other quantities are unchecked. No measured shift was compared for Tc. No measured shift was compared for Yb.", "limits": "There is no silicon channel, gate metal or fixed charge, and the layer was put at the interface by hand. The potentials have no explicit long-range electrostatics. PET-MAD's energies favour large dipoles more than r²SCAN's do, so it probably exaggerates differences between layers. The slab's free faces can set its gap. The melt's height is fixed by an assumed volume for each oxide, which the added thickness mostly repeats.", "note": "This is one small glass. Its step scatters from glass to glass by 0.6 to 1.2 V, depending on the layer, so only the mean of many is a prediction. A state's shares are of its weight inside VASP's PAW spheres, and another division would give other shares.", "zero_of_the_shifts": "The blank only adds HfO₂ to HfO₂, which should shift nothing, yet its vacuum step lies 0.26 ± 0.05 V from that of the stack with no layer, for an unknown cause. So the zero of these shifts is unsure by about that much, and those from the blank were mostly more negative than the measured ones.", "r2SCAN": {"vacuum_step_hafnia_less_silica_eV": -2.12, "slab_gap_eV": 0.711, "highest_filled_state_shares": {"O": 0.98, "Si": 0.01, "Hf": 0.0, "Yb": 0.02, "Tc": 0.0}, "lowest_empty_state_shares": {"O": 0.37, "Si": 0.01, "Hf": 0.03, "Yb": 0.01, "Tc": 0.59}, "threshold_shift_V": 0.215, "largest_force_left_eV_per_angstrom": 0.206, "dopants": {"Tc": {"effective_coordination_number": 3.98, "oxygen_bond_angstrom": 1.727, "share_of_its_oxygens_on_Si": 0.12, "share_of_its_oxygens_on_Hf": 0.41}, "Yb": {"effective_coordination_number": 4.95, "oxygen_bond_angstrom": 2.173, "share_of_its_oxygens_on_Si": 0.71, "share_of_its_oxygens_on_Hf": 0.18}}, "Si_O_Si_bridges": 42, "oxygens_on_one_Si": 12, "O_O_bonds": 0}, "structure_from_the_learned_potentials": {"cell_angstrom": [10.5, 10.5, 31.0], "elements": "O O O O O Si O Si O O O O Si O Si O Si O Si O O O O Si O Si Si Si O Si O O O Si O Si Si O Si Si O O Si O O Si O Si O O O O O O O Si Si O O O O Si O O O O O O Si O O Si O Hf O O O O Hf Hf O O Hf O O Hf O O Hf O Hf O O O O O Hf O Hf O O O O O O O Hf O O O Hf Hf Hf O O Hf O Hf Hf O O O Hf Hf Hf O O O O O O Hf Hf Hf O O Hf O O O O O O Hf Yb O Yb O O O Tc O Tc O Tc O O Tc O O O Yb O O O O O O Yb O O O", "tags": "0001011101010110011000000001011011100000001011011100110001011111101111011222212112112211212122221211222212212112211212122211112221121112111112121111111111111111111111111111", "positions_angstrom": [[1.98, 3.914, 8.0], [7.871, 2.614, 8.117], [5.545, 5.747, 6.621], [5.166, 8.118, 10.439], [4.013, 0.08, 6.041], [1.939, 10.061, 11.908], [3.424, 3.875, 10.586], [6.345, 6.024, 13.516], [9.98, 6.447, 5.24], [7.704, 1.184, 15.312], [4.756, 4.007, 8.389], [6.693, 0.654, 11.748], [0.583, 4.335, 8.729], [4.949, 2.254, 12.972], [4.718, 6.775, 11.193], [0.914, 9.46, 8.979], [7.845, 2.907, 6.502], [5.618, 4.814, 14.291], [2.122, 10.41, 9.576], [8.814, 4.104, 5.981], [8.344, 1.584, 5.667], [6.611, 7.559, 8.298], [1.002, 4.284, 5.586], [5.262, 9.753, 6.657], [1.362, 9.98, 6.465], [8.335, 0.04, 6.189], [10.143, 5.045, 6.08], [9.723, 9.152, 12.745], [5.351, 8.254, 6.034], [8.343, 4.25, 12.127], [2.494, 0.336, 13.165], [2.798, 0.661, 8.293], [10.305, 1.063, 15.883], [7.85, 0.039, 10.79], [7.831, 3.113, 13.096], [9.176, 7.733, 5.878], [5.084, 4.227, 6.82], [10.095, 8.07, 7.175], [2.203, 3.553, 6.411], [0.196, 9.522, 7.53], [6.27, 3.27, 6.252], [4.989, 9.603, 8.244], [5.466, 1.683, 11.514], [9.394, 0.018, 7.444], [8.733, 1.265, 10.226], [4.938, 4.062, 9.97], [2.123, 1.965, 6.106], [2.322, 5.011, 11.097], [7.139, 9.759, 9.583], [3.115, 6.427, 11.201], [6.756, 10.362, 6.528], [8.835, 9.25, 5.26], [5.259, 6.922, 12.715], [1.001, 3.248, 14.594], [10.26, 2.956, 8.902], [2.582, 0.539, 6.694], [6.294, 7.138, 6.751], [5.432, 5.529, 10.425], [7.734, 7.048, 6.07], [0.346, 3.348, 17.3], [8.444, 3.896, 10.527], [8.928, 0.199, 15.184], [7.505, 5.619, 12.457], [1.927, 4.253, 12.462], [2.798, 9.381, 10.67], [10.331, 5.324, 7.682], [4.11, 1.19, 10.862], [1.056, 5.095, 10.079], [8.765, 2.684, 9.48], [3.49, 9.562, 16.704], [3.7, 4.014, 6.003], [5.967, 8.744, 9.205], [7.106, 2.598, 19.989], [1.782, 7.245, 24.233], [5.28, 0.562, 25.76], [0.032, 0.876, 23.934], [5.279, 3.369, 25.698], [6.604, 5.243, 18.372], [8.783, 1.995, 24.228], [5.406, 0.824, 20.344], [10.186, 10.321, 20.607], [1.78, 0.562, 25.755], [3.681, 3.466, 21.364], [7.306, 10.406, 20.623], [5.284, 8.622, 25.706], [5.283, 7.246, 24.237], [2.342, 9.376, 19.861], [10.212, 7.68, 19.841], [3.533, 9.911, 25.332], [2.061, 4.616, 21.342], [0.034, 9.913, 25.33], [8.935, 9.315, 15.99], [3.532, 0.877, 23.94], [8.782, 5.81, 25.758], [5.277, 5.809, 25.76], [7.036, 8.654, 23.755], [1.643, 0.777, 20.59], [0.032, 6.129, 23.938], [8.8, 1.238, 20.347], [5.225, 7.447, 22.161], [1.78, 5.809, 25.753], [3.532, 6.129, 23.938], [1.778, 3.369, 25.693], [7.031, 6.13, 23.945], [1.337, 0.885, 18.249], [3.525, 3.399, 23.743], [0.029, 4.658, 25.322], [8.693, 2.121, 22.11], [0.032, 8.649, 23.752], [9.586, 5.133, 15.043], [0.304, 3.766, 21.593], [3.528, 4.659, 25.324], [5.281, 1.995, 24.231], [8.955, 4.668, 21.514], [4.352, 4.021, 19.39], [7.033, 9.912, 25.336], [6.789, 7.48, 20.011], [1.781, 1.994, 24.224], [6.849, 8.601, 21.596], [1.785, 8.62, 25.702], [8.78, 3.371, 25.697], [0.027, 3.4, 23.739], [3.329, 8.312, 18.402], [5.923, 3.358, 18.412], [0.152, 8.666, 21.712], [8.768, 7.956, 22.103], [7.03, 3.403, 23.745], [7.032, 0.88, 23.946], [8.784, 8.621, 25.71], [0.324, 5.062, 19.33], [1.478, 5.992, 14.347], [7.03, 4.66, 25.329], [7.233, 3.752, 21.737], [5.376, 6.171, 19.79], [5.947, 2.952, 10.563], [8.787, 0.563, 25.757], [3.358, 8.558, 21.644], [1.681, 7.409, 22.107], [4.583, 6.851, 17.745], [5.674, 1.306, 18.241], [0.125, 2.348, 20.138], [3.54, 8.653, 23.75], [3.492, 1.656, 20.272], [8.783, 7.248, 24.238], [6.355, 2.661, 14.524], [9.422, 7.775, 13.473], [5.732, 5.713, 16.366], [1.772, 2.217, 22.106], [1.789, 10.005, 22.136], [6.216, 9.5, 16.419], [0.423, 4.724, 14.008], [8.743, 9.419, 11.493], [0.032, 1.721, 17.494], [4.771, 1.222, 15.836], [0.111, 6.566, 18.602], [1.559, 7.201, 17.847], [4.975, 9.847, 21.536], [4.999, 10.478, 16.984], [6.894, 6.835, 14.881], [9.368, 6.496, 17.428], [5.812, 3.59, 16.488], [2.863, 2.195, 12.268], [9.928, 4.662, 12.467], [8.962, 1.422, 18.222], [9.506, 10.466, 13.693], [3.668, 7.218, 20.096], [5.563, 4.82, 21.387], [4.751, 9.762, 18.832], [8.876, 7.355, 15.337], [5.388, 2.206, 21.996], [0.741, 9.058, 12.224], [1.478, 0.854, 10.813]]}, "structure_after_r2SCAN": {"cell_angstrom": [10.5, 10.5, 31.0], "elements": "O O O O O Si O Si O O O O Si O Si O Si O Si O O O O Si O Si Si Si O Si O O O Si O Si Si O Si Si O O Si O O Si O Si O O O O O O O Si Si O O O O Si O O O O O O Si O O Si O Hf O O O O Hf Hf O O Hf O O Hf O O Hf O Hf O O O O O Hf O Hf O O O O O O O Hf O O O Hf Hf Hf O O Hf O Hf Hf O O O Hf Hf Hf O O O O O O Hf Hf Hf O O Hf O O O O O O Hf Yb O Yb O O O Tc O Tc O Tc O O Tc O O O Yb O O O O O O Yb O O O", "tags": "0001011101010110011000000001011011100000001011011100110001011111101111011222212112112211212122221211222212212112211212122211112221121112111112121111111111111111111111111111", "positions_angstrom": [[1.98, 3.914, 8.0], [7.871, 2.614, 8.117], [5.545, 5.747, 6.621], [5.192, 8.085, 10.478], [4.013, 0.08, 6.041], [1.903, 9.982, 11.91], [3.414, 3.857, 10.593], [6.312, 5.871, 13.6], [9.98, 6.447, 5.24], [7.631, 1.012, 15.381], [4.756, 4.007, 8.389], [6.638, 0.616, 11.719], [0.583, 4.335, 8.729], [4.873, 2.179, 12.921], [4.734, 6.736, 11.225], [0.914, 9.46, 8.979], [7.845, 2.907, 6.502], [5.621, 4.625, 14.369], [2.134, 10.391, 9.575], [8.814, 4.104, 5.981], [8.344, 1.584, 5.667], [6.611, 7.559, 8.298], [1.002, 4.284, 5.586], [5.262, 9.753, 6.657], [1.362, 9.98, 6.465], [8.335, 0.04, 6.189], [10.143, 5.045, 6.08], [9.692, 9.118, 12.806], [5.351, 8.254, 6.034], [8.336, 4.116, 12.205], [2.496, 0.272, 13.144], [2.798, 0.661, 8.293], [10.189, 1.033, 16.051], [7.836, 0.024, 10.791], [7.796, 2.962, 13.147], [9.176, 7.733, 5.878], [5.084, 4.227, 6.82], [10.095, 8.07, 7.175], [2.203, 3.553, 6.411], [0.196, 9.522, 7.53], [6.27, 3.27, 6.252], [4.989, 9.603, 8.244], [5.409, 1.631, 11.459], [9.394, 0.018, 7.444], [8.722, 1.237, 10.217], [4.928, 4.042, 9.964], [2.123, 1.965, 6.106], [2.315, 4.992, 11.103], [7.151, 9.714, 9.595], [3.128, 6.395, 11.233], [6.756, 10.362, 6.528], [8.835, 9.25, 5.26], [5.258, 6.78, 12.766], [1.154, 3.342, 14.748], [10.26, 2.956, 8.902], [2.582, 0.539, 6.694], [6.294, 7.138, 6.751], [5.439, 5.495, 10.446], [7.734, 7.048, 6.07], [0.37, 3.116, 17.578], [8.449, 3.821, 10.596], [8.911, 0.09, 15.284], [7.496, 5.477, 12.567], [1.908, 4.21, 12.46], [2.777, 9.329, 10.67], [10.331, 5.324, 7.682], [4.059, 1.149, 10.788], [1.048, 5.086, 10.094], [8.765, 2.662, 9.479], [3.408, 8.992, 16.665], [3.7, 4.014, 6.003], [5.957, 8.726, 9.211], [6.812, 2.085, 19.998], [1.518, 6.738, 24.228], [5.016, 0.055, 25.756], [-0.232, 0.369, 23.929], [5.015, 2.862, 25.694], [6.407, 4.73, 18.521], [8.519, 1.488, 24.223], [5.141, 0.322, 20.345], [9.939, 9.89, 20.66], [1.516, 0.056, 25.751], [3.436, 2.977, 21.371], [7.05, 9.915, 20.609], [5.019, 8.115, 25.702], [5.019, 6.739, 24.232], [2.13, 8.906, 19.846], [9.975, 7.4, 19.804], [3.269, 9.404, 25.327], [1.789, 4.086, 21.346], [-0.23, 9.406, 25.325], [8.958, 9.218, 16.112], [3.267, 0.37, 23.936], [8.518, 5.303, 25.753], [5.013, 5.302, 25.755], [6.772, 8.147, 23.75], [1.401, 0.282, 20.598], [-0.232, 5.622, 23.933], [8.52, 0.75, 20.329], [4.976, 6.938, 22.151], [1.516, 5.302, 25.749], [3.267, 5.622, 23.933], [1.514, 2.862, 25.688], [6.767, 5.623, 23.94], [1.166, 0.509, 18.332], [3.261, 2.892, 23.738], [-0.235, 4.151, 25.318], [8.441, 1.606, 22.095], [-0.233, 8.142, 23.747], [9.723, 5.218, 15.129], [0.032, 3.254, 21.604], [3.264, 4.152, 25.319], [5.016, 1.488, 24.226], [8.675, 4.133, 21.552], [4.096, 3.557, 19.422], [6.769, 9.405, 25.331], [6.534, 7.01, 20.017], [1.516, 1.487, 24.22], [6.593, 8.117, 21.594], [1.521, 8.113, 25.697], [8.516, 2.864, 25.692], [-0.237, 2.893, 23.735], [3.14, 7.832, 18.409], [5.647, 2.896, 18.41], [-0.104, 8.212, 21.738], [8.514, 7.479, 22.099], [6.766, 2.896, 23.74], [6.768, 0.373, 23.942], [8.519, 8.114, 25.705], [-0.103, 4.745, 19.464], [1.553, 6.048, 14.211], [6.766, 4.153, 25.324], [6.952, 3.223, 21.742], [5.128, 5.685, 19.866], [5.916, 2.914, 10.556], [8.522, 0.056, 25.753], [3.108, 8.061, 21.646], [1.411, 6.935, 22.104], [4.424, 6.381, 17.818], [5.368, 0.856, 18.249], [-0.122, 1.896, 20.084], [3.276, 8.146, 23.746], [3.244, 1.177, 20.314], [8.519, 6.742, 24.233], [6.272, 2.451, 14.5], [9.306, 7.754, 13.524], [5.739, 5.383, 16.48], [1.449, 1.698, 22.116], [1.558, 9.502, 22.127], [6.176, 9.048, 16.583], [0.516, 4.737, 14.045], [8.72, 9.457, 11.575], [-0.09, 1.523, 17.716], [4.742, 0.67, 15.782], [-0.196, 6.206, 18.642], [1.311, 6.684, 17.902], [4.725, 9.339, 21.528], [4.863, 9.98, 16.983], [6.827, 6.652, 14.99], [9.035, 6.228, 17.496], [5.63, 3.247, 16.503], [2.788, 2.133, 12.202], [9.913, 4.513, 12.601], [8.763, 1.184, 18.252], [9.551, 10.403, 13.818], [3.418, 6.746, 20.099], [5.281, 4.304, 21.447], [4.548, 9.256, 18.849], [8.797, 7.272, 15.387], [5.133, 1.698, 22.013], [0.705, 8.992, 12.272], [1.448, 0.796, 10.83]]}, "run_times": ["melt and quench of 2 cells with the learned potential PET-MAD, 64 runs (172 atoms): 3,918 to 6,129 s each on 4 vCPUs (AMD EPYC).", "r²SCAN relaxation in VASP, 125 runs (172 atoms): 1,512 to 23,569 s each on 16 vCPUs (AMD EPYC, Intel Xeon).", "HSE06 single point in VASP, 4 runs (172 atoms): 1,584 to 2,868 s each on 16 vCPUs (AMD EPYC).", "r²SCAN relaxation in VASP, with no result as it passed its time limit, 2 runs: 24,004 s each on 16 vCPUs (AMD EPYC)."]}